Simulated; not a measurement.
{"formula": "Zr3AuS", "space_group": "Cmcm", "property": "Mössbauer parameters", "of": {"nucleus": "197Au"}, "method": {"name": "r²SCAN", "program": "dft", "known_error": "Those of linear gold(I) were 11 to 38% too small, and those of square-planar gold(III) up to 1.9 mm/s off, most of all where the measured one is near zero."}, "notes": ["Spin–orbit coupling is left out, which can move the gradients at and beside Au. In our tests it moved some heavy elements' by next to nothing, and Bi's in Bi₂Se₃ by over half.", "The line was fitted to shifts from −1.47 to +2.45 mm/s, so one outside that range may be further off."], "structure": {"cell": {"a": 3.694, "b": 11.449, "c": 9.533}, "sites": [["Zr", "4c", 0, 0.0609, 0.25], ["Zr", "8f", 0, 0.3589, 0.0601], ["Au", "4c", 0, 0.7494, 0.25], ["S", "4a", 0, 0, 0]], "relaxed_in": "r²SCAN", "starting_structure": "a calculated one from the Open Quantum Materials Database"}, "values": {"sites": {"Au": {"isomer_shift_mm_per_s": null, "quadrupole_splitting_mm_per_s": -2.73, "Vzz_1e21_V_per_m2": -23.6, "asymmetry": 0.76, "Vzz_axis": "along c"}}}, "ground_state": {"method": "r²SCAN", "program": "dft", "energy_above_hull_meV_per_atom": 0, "magnetic_order": "none"}, "notes_on_the_results": {"notes": ["The parameters are for atoms at rest. Velocities are for the γ ray of 77.3 keV. The splitting has the sign of eQVzz, for the ground level's tabulated quadrupole moment Q of +547 mb (Stone, IAEA, INDC(NDS)-0833, 2021).", "At Au the isomer shift comes out as +6.18 mm/s.", "By Löwdin's projections in the DFT code, Au's d orbitals hold 9.48 electrons, and dxy + dx²−y² − (dxz + dyz)/2 − dz² is −0.01, with z along the axis of Vzz. These counts move charge from anions to cations, so they compare only between sites with like neighbours, and to about 0.03 electron. A positive imbalance makes Vzz more positive, but uneven p orbitals, which aren't counted, often outweigh it.", "The isomer shift is against a source in Pt, from the density at the nucleus by a straight line that is fitted to the measured shifts of 12 sites. It misses those by nearly a fifth of their range, so the shift isn't given as a value."]}, "run_times": {"this_property": ["r²SCAN single point with electric field gradients (10 atoms, 2,160 k-points): 2.3 min on 4 vCPUs (Intel Xeon).", "r²SCAN single point with electric field gradients on a coarser k-mesh as a check (10 atoms, 960 k-points): 1.9 min on 4 vCPUs (Intel Xeon).", "r²SCAN single point (10 atoms, 450 k-points): 37 s on 4 vCPUs (AMD EPYC).", "Together these used 19 vCPU-minutes."]}}